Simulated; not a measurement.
{"formula": "La4Ru2Cu", "space_group": "Cm", "property": "relaxed structure and formation energy", "method": {"name": "r²SCAN", "program": "dft", "known_error": "On alloys and other crystals with few anions or none in our tests, it missed measured formation enthalpies by 0.05 eV per atom and volumes by 1.5% on average. Its competing phases and elements may have used any of our builds. Put on one zero, their energies agreed within 0.13 meV per atom in nine of ten, but about one magnetic run in fifty ended in another state."}, "notes": ["DFT took every step of the relaxation. No distortion of lower symmetry was looked for, except any that an order of spins or orbitals brings, so the crystal may be unstable against one.", "The hull is built from a list of measured and predicted phases of these elements, in the same method. Most of those were relaxed by a learned potential and then loosely by DFT, which in a few left the potential's cell as it was.", "In our tests the cohesive energies of 22 transition metals missed by 0.4 eV per atom on average, and a compound carries its elements' errors in proportion.", "The states at the Fermi level are averaged over about 0.1 eV.", "A label such as La1 counts that element's sites, in the structure's order.", "The formation energy is relative to double hcp La, hcp Ru and fcc Cu.", "Our list of phases has no other structure of this formula, so none was compared."], "caution": "Some of these results are doubtful; see the notes after them.", "values": {"formation_energy_eV_per_atom": -0.209, "energy_above_hull_meV_per_atom": 75, "cohesive_energy_eV_per_atom": 4.81, "band_gap_eV": 0.0, "states_at_fermi_level_per_eV_per_atom": 0.66, "unenhanced_sommerfeld_coefficient_mJ_per_K2_per_mol_of_atoms": 1.55, "density_g_per_cm3": 7.14, "volume_Å3_per_atom": 27.3, "magnetic_order": "none", "dimensions_of_bonding": 3, "is_polar": true, "nearest_neighbours_Å": {"La–Ru": 2.72, "Ru–Cu": 2.83, "La–Cu": 2.98}, "neighbours": {"La1": "3 Ru (2 at 2.93 and 1 at 2.99 Å), 2 Cu at 3.09 and 3.11 Å and 8 La at 3.72 to 4.10 Å", "La2": "3 Ru (2 at 2.85 and 1 at 3.26 Å), 2 Cu at 2.98 and 3.38 Å and 7 La at 3.72 to 3.90 Å", "La3": "4 Ru (2 at 2.78, 1 at 3.12 and 1 at 3.26 Å, the nearest two 99° apart), 1 Cu at 3.40 Å and 5 La (2 at 3.63, 1 at 3.67 and 2 at 4.01 Å)", "La4": "4 Ru (2 at 2.90, 1 at 3.13 and 1 at 3.45 Å), 1 Cu at 3.32 Å and 5 La (2 at 3.57, 1 at 3.67 and 2 at 3.86 Å)", "La5": "4 Ru at 2.85 to 3.36 Å, 2 Cu at 3.03 and 3.15 Å and 9 La at 3.63 to 4.01 Å", "La6": "3 Ru (1 at 2.72, 1 at 2.78 and 1 at 3.04 Å), 2 Cu at 3.05 and 3.07 Å and 7 La at 3.57 to 4.00 Å", "Ru1": "7 La at 2.72 to 3.45 Å and 2 Ru at 3.07 Å", "Ru2": "7 La at 2.78 to 3.26 Å", "Ru3": "7 La at 2.78 to 3.36 Å, 1 Cu at 2.83 Å and 1 Ru at 3.07 Å", "Cu1": "7 La at 3.03 to 3.40 Å", "Cu2": "2 Ru at 2.83 Å and 7 La at 2.98 to 3.32 Å"}, "shortest_distances_of_other_pairs_Å": {"Cu–Cu": 3.82}, "lowest_mixture_of_other_formulas": [{"formula": "La2Ru", "space_group": "Pnma", "share_of_atoms": 0.771, "formation_energy_eV_per_atom": -0.319, "structure_is_from": "OQMD"}, {"formula": "LaCu5", "space_group": "P6/mmm", "share_of_atoms": 0.171, "formation_energy_eV_per_atom": -0.137, "structure_is_from": "the Materials Project"}, {"formula": "LaRu", "space_group": "P6_3/mmc", "share_of_atoms": 0.057, "formation_energy_eV_per_atom": -0.244, "structure_is_from": "OQMD"}], "energy_above_that_mixture_meV_per_atom": 75}, "structure": {"cell": {"a": 12.345, "b": 8.504, "c": 7.814, "beta": 111.25}, "sites": [["La", "2a", 0, 0, 0], ["La", "2a", 0.0026, 0, 0.4771], ["La", "2a", 0.4885, 0, 0.4655], ["La", "2a", 0.504, 0, 0.0058], ["La", "4b", 0.2273, 0.2355, 0.3637], ["La", "4b", 0.242, 0.2257, 0.8656], ["Ru", "2a", 0.2589, 0, 0.121], ["Ru", "2a", 0.286, 0, 0.6414], ["Ru", "4b", 0.4524, 0.2488, 0.2193], ["Cu", "2a", 0.7842, 0, 0.6415], ["Cu", "2a", 0.7917, 0, 0.1344]], "relaxed_in": "r²SCAN", "before_relaxation": {"source": "a calculated one from the Alexandria database", "space_group": "Cm", "cell": {"a": 12.253, "b": 8.607, "c": 7.857, "beta": 111.17}, "sites": [["La", "2a", 0, 0, 0], ["La", "2a", 0.0037, 0, 0.4812], ["La", "2a", 0.486, 0, 0.4682], ["La", "2a", 0.5008, 0, 0.0039], ["La", "4b", 0.2235, 0.2371, 0.3605], ["La", "4b", 0.2387, 0.2277, 0.8654], ["Ru", "2a", 0.2593, 0, 0.1236], ["Ru", "2a", 0.2836, 0, 0.6391], ["Ru", "4b", 0.4513, 0.2498, 0.2171], ["Cu", "2a", 0.7825, 0, 0.6399], ["Cu", "2a", 0.7903, 0, 0.1354]]}}, "notes_on_the_results": {"notes": ["Started from a learned potential's guess instead, DFT relaxes the crystal into another form, which isn't clearly lower.", "No lower state came from starting with parallel or opposed spins."]}, "run_times": {"relaxation_and_ground_state": ["The learned potential PET-MAD, first guess at the structure, which DFT may not use (14 atoms): 12 s on 4 vCPUs (AMD EPYC).", "r²SCAN single point, 4 runs (14 atoms): from 34 s (105 k-points, light settings) to 1.8 min (3×3×3 k-mesh, spin-polarised) on 4 vCPUs (Intel Xeon), summing to 4.2 min.", "r²SCAN single point, 26 runs (14 atoms): from 14 s to 77 s (both of those: 105 k-points, spin-polarised, light settings) on 16 vCPUs, summing to 17 min.", "r²SCAN relaxation, 3 runs (14 atoms): from 24 s (100 k-points, 6 steps) to 62 s (100 k-points, 12 steps) on 16 vCPUs, summing to 1.9 min.", "r²SCAN single point with band energies (14 atoms, 120 k-points, bands at 172 k-points): 76 s on 16 vCPUs (Intel Xeon).", "Together these used 5.6 vCPU-hours."]}}